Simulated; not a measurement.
{"formula": "MgCo5MnO12", "space_group": "P1", "property": "electric field gradients and quadrupole couplings", "method": {"name": "r²SCAN+U+rVV10 (U = 2.3 eV on Co and 1.7 eV on Mn)", "program": "dft", "known_error": "In our tests on 74 crystals, none a known magnet or with a U, 83 quadrupole couplings lay typically 10% from the measured ones, but small ones can be far off, and in four salts with nearly degenerate d orbitals Fe's Mössbauer splittings were mostly 1.6 to 3 times too large."}, "notes": ["The gradients are for atoms at rest. Vzz is the tensor's principal value of largest size. A coupling is the size of eQVzz/h, for the isotope's tabulated quadrupole moment Q (Stone, IAEA, INDC(NDS)-0833, 2021). A site's number counts its element's sites in the structure's order.", "The gradients are those of the magnetic state, whose order, uneven filling of the orbitals or slight distortion can give a site a gradient or an asymmetry that the structure's symmetry forbids. Where it makes a site's atoms differ, the largest is given. An NQR line leaves out the hyperfine field of that order, which would split it.", "The remaining notes are on the crystal's structure and ground state.", "In our tests on oxides, the gap in r²SCAN with a U missed measured ones by 0.5 eV on average, and was about as often too wide as too narrow.", "r²SCAN+U+rVV10 can choose the wrong magnetic order, or give one to a crystal that really has none."], "caution": "Some of these results are doubtful; see the notes after them.", "structure": {"cell": {"a": 4.843, "b": 4.846, "c": 9.36, "alpha": 80.11, "beta": 85.14, "gamma": 60.02}, "sites": [["Mg", "1a", 0.0104, -0.008, -0.0014], ["Co", "1a", 0.0078, 0.5695, 0.261], ["Co", "1a", 0.0089, 0.0859, 0.7169], ["Co", "1a", 0.342, 0.9056, 0.2578], ["Co", "1a", 0.6727, 0.2396, 0.261], ["Co", "1a", 0.6756, 0.7461, 0.7362], ["Mn", "1a", 0.3423, 0.4138, 0.7335], ["O", "1a", 0.0031, 0.2687, 0.1498], ["O", "1a", 0.0106, 0.7285, 0.8408], ["O", "1a", 0.0086, 0.455, 0.6289], ["O", "1a", 0.0055, 0.8721, 0.3587], ["O", "1a", 0.3301, 0.6146, 0.1498], ["O", "1a", 0.3409, 0.2084, 0.3581], ["O", "1a", 0.3243, 0.0458, 0.8409], ["O", "1a", 0.3484, 0.7755, 0.6286], ["O", "1a", 0.6773, 0.5359, 0.3581], ["O", "1a", 0.6688, 0.1153, 0.6289], ["O", "1a", 0.6865, 0.9417, 0.1495], ["O", "1a", 0.6931, 0.3595, 0.8408]], "relaxed_in": "r²SCAN+U+rVV10 (U = 2.3 eV on Co and 1.7 eV on Mn)", "starting_structure": "a calculated one from the Materials Project"}, "values": {"sites": {"Mg": {"Vzz_1e21_V_per_m2": -0.82, "asymmetry": 0.05, "isotope": "25Mg", "quadrupole_coupling_size_MHz": 3.93, "highest_NQR_line_MHz": 1.18}, "Co1": {"Vzz_1e21_V_per_m2": 13.1, "asymmetry": 0.19, "Vzz_axis": "at 61° to its shortest bond (to O)", "isotope": "59Co", "quadrupole_coupling_size_MHz": 133, "highest_NQR_line_MHz": 28.3}, "Co2": {"Vzz_1e21_V_per_m2": 12.5, "asymmetry": 0.02, "Vzz_axis": "at 64° to its shortest bond (to O)", "isotope": "59Co", "quadrupole_coupling_size_MHz": 127, "highest_NQR_line_MHz": 27.1}, "Co3": {"Vzz_1e21_V_per_m2": 3.15, "asymmetry": 0.56, "Vzz_axis": "towards a neighbouring O", "isotope": "59Co", "quadrupole_coupling_size_MHz": 32.0, "highest_NQR_line_MHz": 6.63}, "Co4": {"Vzz_1e21_V_per_m2": 13.1, "asymmetry": 0.18, "Vzz_axis": "at 61° to its shortest bond (to O)", "isotope": "59Co", "quadrupole_coupling_size_MHz": 133, "highest_NQR_line_MHz": 28.4}, "Co5": {"Vzz_1e21_V_per_m2": -1.86, "asymmetry": 0.02, "Vzz_axis": "at 58° to its shortest bond (to O)", "isotope": "59Co", "quadrupole_coupling_size_MHz": 18.9, "highest_NQR_line_MHz": 4.06}, "Mn": {"Vzz_1e21_V_per_m2": 1.47, "asymmetry": 0.05, "isotope": "55Mn", "quadrupole_coupling_size_MHz": 11.7, "highest_NQR_line_MHz": 3.52}, "O1": {"Vzz_1e21_V_per_m2": -2.77, "asymmetry": 0.37, "isotope": "17O", "quadrupole_coupling_size_MHz": 1.71, "highest_NQR_line_MHz": 0.501}, "O2": {"Vzz_1e21_V_per_m2": 2.94, "asymmetry": 0.12, "isotope": "17O", "quadrupole_coupling_size_MHz": 1.82, "highest_NQR_line_MHz": 0.544}, "O3": {"Vzz_1e21_V_per_m2": 3.97, "asymmetry": 0.97, "isotope": "17O", "quadrupole_coupling_size_MHz": 2.46, "highest_NQR_line_MHz": 0.653}, "O4": {"Vzz_1e21_V_per_m2": -5.6, "asymmetry": 0.53, "isotope": "17O", "quadrupole_coupling_size_MHz": 3.47, "highest_NQR_line_MHz": 0.99}, "O5": {"Vzz_1e21_V_per_m2": -2.76, "asymmetry": 0.37, "isotope": "17O", "quadrupole_coupling_size_MHz": 1.71, "highest_NQR_line_MHz": 0.5}, "O6": {"Vzz_1e21_V_per_m2": -4.54, "asymmetry": 0.56, "isotope": "17O", "quadrupole_coupling_size_MHz": 2.81, "highest_NQR_line_MHz": 0.799}, "O7": {"Vzz_1e21_V_per_m2": 2.89, "asymmetry": 0.13, "isotope": "17O", "quadrupole_coupling_size_MHz": 1.79, "highest_NQR_line_MHz": 0.534}, "O8": {"Vzz_1e21_V_per_m2": 3.93, "asymmetry": 0.97, "isotope": "17O", "quadrupole_coupling_size_MHz": 2.43, "highest_NQR_line_MHz": 0.646}, "O9": {"Vzz_1e21_V_per_m2": -4.52, "asymmetry": 0.56, "isotope": "17O", "quadrupole_coupling_size_MHz": 2.8, "highest_NQR_line_MHz": 0.796}, "O10": {"Vzz_1e21_V_per_m2": 3.98, "asymmetry": 0.97, "isotope": "17O", "quadrupole_coupling_size_MHz": 2.46, "highest_NQR_line_MHz": 0.655}, "O11": {"Vzz_1e21_V_per_m2": 1.94, "asymmetry": 0.74, "isotope": "17O", "quadrupole_coupling_size_MHz": 1.2, "highest_NQR_line_MHz": 0.331}, "O12": {"Vzz_1e21_V_per_m2": 2.94, "asymmetry": 0.12, "isotope": "17O", "quadrupole_coupling_size_MHz": 1.82, "highest_NQR_line_MHz": 0.545}}}, "ground_state": {"method": "r²SCAN+U+rVV10", "program": "dft", "energy_above_hull_meV_per_atom": 130, "magnetic_order": "ferrimagnetic", "kind_of_order_is_decided_in_this_method": false}, "notes_on_the_results": {"notes": ["By Löwdin's projections, Co1's d orbitals hold 7.08 electrons, and dxy + dx²−y² − (dxz + dyz)/2 − dz² is +0.35, with z along the axis of Vzz; Co2's d orbitals hold 7.12 electrons, and dxy + dx²−y² − (dxz + dyz)/2 − dz² is +0.33, with z along the axis of Vzz; Co4's d orbitals hold 7.08 electrons, and dxy + dx²−y² − (dxz + dyz)/2 − dz² is +0.36, with z along the axis of Vzz. These counts move charge from anions to cations, so they compare only between sites with like neighbours, and to about 0.03 electron. A positive imbalance makes Vzz more positive, but uneven p orbitals, which aren't counted, often outweigh it.", "Where the asymmetry is near 1, Vzz's sign and axis say little.", "The remaining notes are on the crystal's structure and ground state.", "The magnetic order is undecided, since the lowest states are too close to rank with confidence.", "The electrons with a U may settle in several states, and this is the lowest that a search found in this cell."]}, "run_times": {"this_property": ["r²SCAN+U+rVV10 single point with electric field gradients (19 atoms, 224 k-points, spin-polarised): 3.0 min on 16 vCPUs (Intel Xeon).", "r²SCAN+U+rVV10 single point (19 atoms, 224 k-points, spin-polarised): 4.3 min on 16 vCPUs (Intel Xeon).", "Together these used 1.9 vCPU-hours."]}}